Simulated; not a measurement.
{"formula": "Ba2Pd(AsO4)2", "space_group": "C2/m", "property": "lattice thermal conductivity", "of": {"temperature_K": 300}, "method": {"name": "the phonons' Boltzmann equation with three-phonon, four-phonon and isotope scattering, and wave-like tunnelling between branches, on forces from r²SCAN", "program": "The DFT code, phono3py 4.13 and FourPhonon 1.3, with our own scripts for the force constants", "known_error": "In our test of r²SCAN near 300 K on 44 crystals that are bonded in three dimensions, it lay typically 13% above single crystals' measured values and 50% above polycrystals', and one in ten was off by a factor of 2."}, "notes": ["The crystal is taken as perfectly ordered, and any mixing of its elements on one kind of site, as in a solid solution, would usually lower the conductivity, and greatly if their masses differ widely.", "The conductivity is a mean over directions, for the perfect lattice as it is at 0 K, whether or not that survives to this temperature.", "The force constants were fitted to the forces in 108 randomly displaced supercells, with Born charges found by perturbation theory with r²SCAN.", "The strongest bonds set the cubic forces' share, which says little of a loosely held atom.", "The carriers' medians are weighted by the heat that each mode carries, and that of the free path needn't be the product of the other two. These medians follow whichever modes still carry the heat, so more scattering can raise them.", "Branches are counted from the lowest at each wavevector.", "The phonons' mesh has 630 wavevectors, and a listed mode's share of the heat is that of all its equivalent wavevectors together. The modes nearest Γ also stand for the longer waves that the mesh misses, so their shares, and those of the lowest frequencies, depend on the mesh.", "Tunnelling between branches is in the conductivity, and is left out of the shares of the heat and of the medians.", "Wavevectors q are in the reciprocal axes of the conventional cell.", "The remaining notes are on the crystal's structure and ground state.", "In our tests on compounds of Rh, Ir, Pd, Pt or Au with oxygen or a halogen, the gap in r²SCAN was typically 30 to 50% narrower than HSE06's, which may itself be too wide."], "values": {"conductivity_W_per_m_K": 2.7, "conductivity_by_axis_W_per_m_K": {"a": 2.4, "b": 3.3, "c": 2.3}, "principal_conductivities_W_per_m_K": [2.2, 2.5, 3.3], "isotopically_pure_conductivity_W_per_m_K": 2.7, "conductivity_in_100_nm_grains_W_per_m_K": 2.0, "conductivity_by_axis_within_one_100_nm_grain_W_per_m_K": {"a": 1.7, "b": 2.6, "c": 1.8}, "frequency_below_which_heat_is_carried_in_100_nm_grains_cm-1": {"50%": 50, "90%": 263}, "percent_of_heat_by_the_lowest_three_branches_in_100_nm_grains": 69, "lattice_thermal_diffusivity_mm2_per_s": 1.5, "isochoric_heat_capacity_MJ_per_m3_K": 1.81, "heat_carriers": {"median_free_path_nm": 22, "median_speed_km_per_s": 2.2, "median_lifetime_ps": 9.0, "percent_of_heat_capacity_that_carries_half_the_heat": 1.3}, "frequency_below_which_heat_is_carried_cm-1": {"50%": 43, "90%": 204}, "percent_of_heat_by_frequency_cm-1": {"0 to 50": 60, "50 to 100": 23, "100 to 150": 5, "150 to 200": 2, "200 to 250": 2, "250 to 300": 2, "300 to 350": 1, "350 to 400": 3, "over 400": 4}, "percent_of_heat_by_branch": {"1": 27, "2": 28, "3": 22, "4": 3, "5": 2, "6": 1, "7 to 39": 18}, "modes_that_carry_the_most_heat": [{"branch": 3, "at": "q = (0, 1/9, 0)", "equivalent_wavevectors": 2, "frequency_cm-1": 36, "speed_km_per_s": 4.8, "lifetime_ps": 31, "percent_of_heat": 3.5}, {"branch": 2, "at": "q = (1/5, 0, 0)", "equivalent_wavevectors": 2, "frequency_cm-1": 11, "speed_km_per_s": 2.1, "lifetime_ps": 150, "percent_of_heat": 2.3}, {"branch": 3, "at": "q = (1/5, 0, 0)", "equivalent_wavevectors": 2, "frequency_cm-1": 25, "speed_km_per_s": 4.5, "lifetime_ps": 33, "percent_of_heat": 2.3}, {"branch": 3, "at": "q = (0, 1/9, 1/7)", "equivalent_wavevectors": 4, "frequency_cm-1": 41, "speed_km_per_s": 4.2, "lifetime_ps": 15, "percent_of_heat": 2.0}, {"branch": 3, "at": "q = (1/5, 1/9, 0)", "equivalent_wavevectors": 4, "frequency_cm-1": 41, "speed_km_per_s": 4.4, "lifetime_ps": 13, "percent_of_heat": 1.9}, {"branch": 2, "at": "q = (1/5, 1/9, 0)", "equivalent_wavevectors": 4, "frequency_cm-1": 22, "speed_km_per_s": 2.6, "lifetime_ps": 34, "percent_of_heat": 1.7}, {"branch": 1, "at": "q = (0, 0, 1/7)", "equivalent_wavevectors": 2, "frequency_cm-1": 12, "speed_km_per_s": 2.0, "lifetime_ps": 90, "percent_of_heat": 1.6}, {"branch": 2, "at": "q = (0, 0, 1/7)", "equivalent_wavevectors": 2, "frequency_cm-1": 15, "speed_km_per_s": 2.1, "lifetime_ps": 70, "percent_of_heat": 1.5}], "heat_capacity_weighted_anharmonic_linewidth_percent_of_frequency": 2.9, "cubic_forces_at_classical_thermal_displacements_percent_of_harmonic": 16, "four_phonon_percent_of_heat_carrying_phonons_scattering": 11, "tunnelling_percent_of_conductivity": 7}, "structure": {"cell": {"a": 12.477, "b": 5.365, "c": 7.104, "beta": 106.21}, "sites": [["Ba", "4i", 0.3284, 0, 0.2849], ["Pd", "2a", 0, 0, 0], ["As", "4i", 0.3644, 0, 0.7946], ["O", "4i", 0.2336, 0, 0.6441], ["O", "4i", 0.4567, 0, 0.6657], ["O", "8j", 0.1268, 0.2488, 0.0512]], "relaxed_in": "r²SCAN", "starting_structure": "a calculated one, made by putting other elements into a structure from the Materials Project or the Crystallography Open Database and relaxing it with the learned potential PET-OMat"}, "ground_state": {"method": "r²SCAN", "program": "dft", "energy_above_hull_meV_per_atom": 13, "magnetic_order": "none"}, "notes_on_the_results": {"notes": ["The direction of the lowest principal value lies 23° from c.", "The conductivity would be 13% higher without four-phonon scattering, and 1% lower in the relaxation-time approximation.", "Our own correction for the longest sound waves, which phono3py's mesh samples poorly, gives 11% of the conductivity.", "The grains' walls are taken to scatter every phonon. The conductivity in grains includes 0.20 W/(m K) of tunnelling, which was calculated again with the walls' scattering added to the modes' widths. The values by axis within one grain include tunnelling.", "Tunnelling isn't calculated again for the mean values without four-phonon scattering and with one isotope of each element, but is held at 0.20 W/(m K).", "By the fitted force constants, the lowest optical mode at Γ is 66 cm⁻¹, moving the atoms mostly along b, with 74% of its kinetic energy on Ba, 14% on As and 13% on O; and the lowest mode of the waves that double the cell, at q = (1, 0, 1/2), is 32 cm⁻¹, moving the atoms mostly along b, with 34% of its kinetic energy on Ba, 28% on As, 22% on O and 16% on Pd. Under 40 cm⁻¹ the fit can be off by tens of cm⁻¹, and can hide a weak instability. A mode can be low because its atoms are heavy, so these shares needn't show which atom is held most loosely.", "A separate calculation of its harmonic spectrum, by frozen waves, found no imaginary mode at its own wavevectors."]}, "run_times": {"this_property": ["Drawing of randomly displaced supercells: 2 s on 4 vCPUs (AMD EPYC).", "r²SCAN single point, 54 runs: from 11 s (39 atoms, 4 k-points) to 26 s (39 atoms, 2×2×2 k-mesh) on 4 vCPUs (AMD EPYC), summing to 19 min.", "r²SCAN single point, 58 runs: from 8 s (65 atoms, 4 k-points) to 21 s (65 atoms, 2×2×2 k-mesh) on 16 vCPUs (AMD EPYC), summing to 12 min.", "r²SCAN DFPT permittivity and Born charges with their ground state (13 atoms, 72 k-points, further k-points of its own for the field's response): 33 s on 16 vCPUs (AMD EPYC).", "phono3py and FourPhonon, phonon Boltzmann transport with three-phonon scattering and randomly sampled four-phonon processes, after a fit of force constants to given forces (13 atoms, 630 three-phonon q-points): 6.6 min on 16 vCPUs (Intel Xeon).", "Together these used 6.3 vCPU-hours."]}}